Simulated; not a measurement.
{"formula": "RbAcHgO3", "space_group": "P2_1/m", "property": "refractive index and optical absorption", "method": {"name": "r²SCAN by independent particles, moved to HSE06's gap, without excitons, local fields, phonons or spin–orbit coupling", "program": "dft", "known_error": "In our tests on 54 crystals with direct gaps over 1.2 eV, it missed the refractive index measured below the gap by 3% on average, while Abbe numbers were about a quarter too high, and absorption near the edge was often only half the measured."}, "notes": ["If p, d or f levels of Hg form a band edge, spin–orbit coupling mixes them, which can brighten a weak or forbidden transition, though not one that parity forbids, and can shrink the spread between polarisations.", "The onsets share the error of HSE06's gap. In our tests on 150 semiconductors to which it gave 1 to 4 eV, HSE06 missed the measured gap by 0.3 eV on average, and was up to about 1 eV too narrow in ionic ones.", "The remaining notes are on the crystal's structure and ground state.", "The gap in r²SCAN is typically 20 to 30% too narrow, by our tests.", "With spin–orbit coupling a gap in r²SCAN is usually too narrow, so it needn't be nearer the real one than the gap without."], "caution": "Some of these results are doubtful; see the notes after them.", "values": {"refractive_index_at_long_wavelengths": 1.86, "electronic_permittivity": 3.45, "refractive_index_at_589_nm": 1.9, "refractive_index_at_589_nm_by_polarisation": {"at 5° from a": 1.79, "along b": 1.84, "nearly perpendicular to the ab plane": 2.07}, "birefringence_at_long_wavelengths": 0.242, "birefringence_at_589_nm": 0.274, "abbe_number": 25, "onset_of_direct_absorption_at_1_per_μm_eV": 4.02, "onset_above_band_gap_eV": 0.23, "onset_of_direct_absorption_at_10_per_μm_eV": 4.25, "direct_absorption_at_589_nm_per_μm": 0, "efficiency_of_an_ideal_solar_cell_0.5_μm_thick_by_direct_absorption_percent": 0.0}, "structure": {"cell": {"a": 7.27, "b": 3.95, "c": 9.882, "beta": 103.44}, "sites": [["Rb", "2e", 0.027, 0.25, 0.3354], ["Hg", "2e", 0.2743, 0.25, 0.9972], ["Ac", "2e", 0.4754, 0.25, 0.6631], ["O", "2e", 0.2189, 0.25, 0.7941], ["O", "2e", 0.334, 0.25, 0.2026], ["O", "2e", 0.6633, 0.25, 0.4804]], "relaxed_in": "r²SCAN", "starting_structure": "a calculated one from the Alexandria database"}, "ground_state": {"method": "r²SCAN", "program": "dft", "energy_above_hull_meV_per_atom": 52, "magnetic_order": "none"}, "notes_on_the_results": {"notes": ["Every transition is moved up by 0.94 eV, which makes the least direct gap 3.93 eV, as in HSE06. The band gap in HSE06 is 3.78 eV, and without phonons nothing is absorbed between the two.", "The transition across r²SCAN's least direct gap, at Γ, is weak: its Kane energy 2|p|²/m is 0.19 eV, as a mean over polarisations. That is summed over the 2 transitions within about 0.03 eV of the lowest. The first transition at that point whose mean Kane energy is 1 eV or more lies 0.93 eV higher.", "Some polarisation reaches 1 per μm at 3.98 eV, and at 4.15 eV all of them do, a spread of 0.17 eV. The first polarisation lies along b and the last at 28° from a, 90° apart.", "Up to 11 eV, the mean ε₂, smoothed by 0.1 eV, has peaks of 1.5 at 4.5 eV, 5.9 at 6.6 eV, 4.3 at 7.4 eV and 4.2 at 8.0 eV.", "Spin–orbit coupling, which is left out, narrows the least direct gap by 0.25 eV, and may move the onsets by as much."]}, "run_times": {"this_property": ["HSE06 single point with band energies (12 atoms, 36 k-points, bands at 7 k-points): 36 s on 32 vCPUs (Intel Xeon).", "r²SCAN single point with independent-particle optics, 2 runs (12 atoms, 60 k-points): 48 s (1 k-point for the optics, 48 empty bands) and 15 min (76 empty bands, k·p interpolation between the k-points) on 4 vCPUs (Intel Xeon).", "Together these used 84 vCPU-minutes."]}}